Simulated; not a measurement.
{"material": "amorphous SiO₂/largely crystalline HfO₂ with an oxide layer of 50% Gd and 50% Zr", "family": "dipole layers between amorphous silica and largely crystalline hafnia", "design": {"dopant": "Gd", "codopant": "Zr", "share": 50}, "added_cations_1e14_per_cm2": {"Gd": 3.63, "Zr": 3.63}, "method": "Learned potentials made this structure. NEP89 quenched the two films, and PET-MAD relaxed them, and then, with every mass set to 25 u, melted the middle of the stack at 5000 K, held it at 3200 K for 4.5 ps, cooled it to 1400 K in 9 ps and then to 100 K, and relaxed it. r²SCAN in VASP at 420 eV (PAW, Γ point, dipole correction) then relaxed it for up to 12 steps, towards 0.12 eV/Å. Atoms tagged 0 stayed where the potentials put them, and those tagged 2 moved as one body. A threshold shift is the vacuum step of a blank, which is the same stack with a layer of HfO₂, less this stack's. The learned potential is poor for open 4f shells, so it melted Y in place of Gd, and only the DFT relaxation tells the two apart. There Gd is trivalent, with its 4f electrons held in the core, so their levels are left out of the gap. Our DFT code has no PAW file of Eu, Gd or Yb with 4f in the core, so VASP calculated these cells. The undoped ones are our DFT code's.", "check_against_measurements": "This method missed its check: for six elements, differences between mean shifts were 0.32 V off, where 0.25 was allowed and predicting no change gives 0.44. That supports a large change's direction, and not its size. The other quantities are unchecked. Measured with Gd alone, in other stacks: about −0.35 V from a cap of unknown dose, though +0.11 V without the gate's silicon overlayer (Caraveo-Frescas et al., Applied Physics Letters, 2012). No measured shift was compared for Zr.", "limits": "There is no silicon channel, gate metal or fixed charge, and the layer was put at the interface by hand. The potentials have no explicit long-range electrostatics. PET-MAD's energies favour large dipoles more than r²SCAN's do, so it probably exaggerates differences between layers. The slab's free faces can set its gap. The melt's height is fixed by an assumed volume for each oxide, which the added thickness mostly repeats.", "note": "This is one small glass. Its step scatters from glass to glass by 0.6 to 1.2 V, depending on the layer, so only the mean of many is a prediction. A state's shares are of its weight inside VASP's PAW spheres, and another division would give other shares.", "zero_of_the_shifts": "The blank only adds HfO₂ to HfO₂, which should shift nothing, yet its vacuum step lies 0.26 ± 0.05 V from that of the stack with no layer, for an unknown cause. So the zero of these shifts is unsure by about that much, and those from the blank were mostly more negative than the measured ones. This layer's mean shift is negative from the blank and positive from the stack with no layer, so the calculation doesn't show which way it moves a threshold.", "threshold_shift_of_all_cells_V": {"mean": -0.202, "standard_error": 0.063, "cells": 128, "mean_from_the_stack_with_no_layer": 0.063}, "r2SCAN": {"vacuum_step_hafnia_less_silica_eV": -2.647, "slab_gap_eV": 3.049, "highest_filled_state_shares": {"O": 0.94, "Si": 0.01, "Hf": 0.0, "Gd": 0.05, "Zr": 0.0}, "lowest_empty_state_shares": {"O": 0.14, "Si": 0.0, "Hf": 0.48, "Gd": 0.03, "Zr": 0.35}, "threshold_shift_V": 1.282, "largest_force_left_eV_per_angstrom": 0.216, "dopants": {"Gd": {"effective_coordination_number": 4.8, "oxygen_bond_angstrom": 2.246, "share_of_its_oxygens_on_Si": 0.61, "share_of_its_oxygens_on_Hf": 0.33}, "Zr": {"effective_coordination_number": 5.07, "oxygen_bond_angstrom": 2.054, "share_of_its_oxygens_on_Si": 0.23, "share_of_its_oxygens_on_Hf": 0.77}}, "Si_O_Si_bridges": 40, "oxygens_on_one_Si": 16, "O_O_bonds": 0}, "structure_from_the_learned_potentials": {"cell_angstrom": [10.5, 10.5, 29.0], "elements": "O O O O O Si Si O Si Si Si Si O O O O O O Si O O O Si O Si Si O Si Si O O O O O O Si O O O O Si O O O O Si Si Si O O O Si Si Si O O O O O O O Si O O O Si O O Si Si O O Hf O O O Hf Hf O O O O Hf O O Hf O O Hf O Hf O O O Hf O O O O O Hf Hf O O O O O O O Hf O O O O O O O Hf Hf Hf Hf O O O O O Hf O O Hf Hf O O Hf Hf O O Hf Hf O Hf Hf O O Gd O Gd O O O O O Zr Gd O O O O Zr Zr Gd O O O Zr O", "tags": "0001110111010010110000111011001110100011000101001010110000100111100011111221121121211121112222111222211222222112111211222111222222121121121112211111111111111111111111", "positions_angstrom": [[0.65, 7.372, 8.553], [7.923, 1.244, 8.782], [8.606, 9.774, 5.769], [0.513, 3.391, 14.036], [2.9, 9.305, 10.312], [7.401, 7.281, 9.879], [7.054, 9.508, 6.211], [6.53, 8.62, 10.167], [8.508, 2.752, 9.118], [5.27, 6.226, 11.647], [3.577, 5.791, 7.144], [1.391, 0.267, 16.336], [9.646, 9.429, 8.076], [1.666, 3.479, 5.217], [8.964, 7.646, 10.07], [0.365, 2.667, 7.315], [6.899, 3.349, 12.966], [2.196, 6.754, 10.853], [6.63, 6.561, 6.947], [2.725, 1.775, 6.838], [2.504, 6.864, 6.544], [7.392, 6.573, 8.391], [1.112, 3.013, 15.524], [1.712, 0.884, 11.424], [8.498, 0.452, 12.915], [6.426, 0.661, 8.519], [5.655, 0.512, 9.91], [8.141, 3.318, 12.008], [10.016, 9.482, 6.508], [9.395, 3.806, 5.444], [9.985, 2.655, 9.696], [6.774, 6.286, 11.016], [8.653, 1.15, 18.323], [0.58, 0.2, 6.325], [5.169, 10.039, 12.216], [1.262, 1.297, 7.328], [8.175, 3.65, 7.757], [7.003, 2.709, 5.518], [7.72, 3.401, 10.443], [4.472, 7.651, 11.625], [0.353, 3.848, 6.168], [1.536, 0.612, 8.757], [5.041, 6.431, 7.235], [4.422, 1.063, 14.558], [3.737, 4.37, 6.398], [2.926, 8.085, 11.385], [5.783, 1.675, 5.827], [3.136, 2.977, 5.833], [9.056, 1.924, 12.353], [4.432, 2.27, 5.1], [2.475, 9.657, 15.747], [7.929, 3.869, 6.17], [2.832, 5.362, 10.207], [1.646, 10.363, 10.203], [6.676, 9.743, 7.784], [6.801, 7.912, 6.042], [5.627, 1.62, 7.461], [6.175, 0.134, 5.385], [9.367, 4.445, 12.414], [0.434, 5.36, 6.785], [0.163, 8.031, 6.092], [10.135, 8.43, 9.27], [0.362, 9.353, 10.371], [7.622, 10.42, 11.675], [0.593, 6.065, 14.078], [0.928, 6.899, 6.998], [2.892, 5.455, 8.575], [7.207, 5.324, 6.06], [6.227, 9.969, 11.013], [10.083, 4.784, 13.866], [1.978, 4.158, 10.738], [0.259, 7.577, 16.205], [10.296, 2.464, 18.586], [1.566, 0.043, 21.887], [10.31, 8.148, 23.897], [6.852, 6.494, 20.237], [7.736, 5.136, 16.539], [3.313, 1.46, 22.371], [4.866, 8.54, 14.873], [10.414, 1.133, 20.19], [6.814, 0.09, 23.842], [4.837, 8.11, 18.57], [10.311, 6.708, 22.374], [7.072, 6.966, 15.929], [8.72, 8.971, 17.995], [8.519, 5.147, 19.784], [5.062, 7.823, 22.084], [1.093, 5.911, 17.985], [1.594, 10.023, 19.798], [10.455, 2.843, 16.622], [5.062, 9.296, 23.472], [8.573, 5.294, 21.888], [3.312, 0.09, 23.844], [8.559, 7.82, 22.086], [5.282, 5.163, 19.695], [3.268, 1.226, 20.189], [10.34, 6.453, 20.167], [6.808, 8.149, 23.9], [5.062, 2.574, 22.08], [6.814, 5.339, 23.843], [5.062, 4.045, 23.471], [1.442, 5.08, 19.787], [6.69, 1.831, 16.732], [10.315, 5.339, 23.847], [3.312, 5.341, 23.845], [3.313, 8.15, 23.898], [8.573, 0.043, 21.888], [1.565, 5.293, 21.888], [10.314, 0.088, 23.845], [10.425, 7.722, 18.313], [8.643, 6.371, 18.1], [8.563, 2.571, 22.085], [3.339, 5.724, 20.019], [10.426, 10.309, 15.888], [1.68, 8.675, 18.288], [1.562, 7.821, 22.087], [4.878, 3.257, 18.652], [5.337, 6.403, 15.108], [3.311, 6.71, 22.373], [6.81, 6.71, 22.374], [1.563, 9.296, 23.473], [6.881, 3.917, 20.111], [10.154, 3.91, 19.965], [3.577, 6.844, 16.176], [5.067, 0.047, 21.887], [10.314, 2.899, 23.895], [8.563, 9.294, 23.473], [6.811, 2.9, 23.897], [1.565, 2.571, 22.084], [1.565, 4.045, 23.472], [8.612, 10.21, 19.794], [3.315, 2.899, 23.897], [6.884, 9.095, 19.84], [4.935, 9.861, 19.87], [6.812, 1.461, 22.372], [10.293, 9.072, 19.982], [6.083, 5.741, 17.958], [8.566, 4.045, 23.472], [4.25, 8.962, 16.847], [4.22, 0.184, 18.033], [6.864, 2.434, 18.632], [10.314, 1.458, 22.371], [5.064, 5.296, 21.886], [1.798, 3.288, 18.821], [6.072, 2.41, 14.674], [2.14, 4.2, 15.894], [8.072, 0.056, 16.36], [8.387, 3.768, 18.092], [3.248, 9.111, 20.441], [2.358, 8.661, 12.861], [6.712, 1.103, 20.128], [6.287, 9.327, 16.92], [3.986, 9.919, 13.717], [0.486, 8.643, 14.237], [1.452, 0.789, 17.944], [1.936, 1.616, 15.559], [4.375, 5.221, 10.768], [6.048, 4.532, 15.59], [6.898, 7.763, 18.197], [3.321, 2.041, 18.429], [0.655, 2.727, 11.416], [5.334, 5.922, 13.24], [9.003, 4.825, 15.07], [7.639, 0.762, 14.283], [1.693, 6.139, 16.091], [9.612, 9.853, 13.271]]}, "structure_after_r2SCAN": {"cell_angstrom": [10.5, 10.5, 29.0], "elements": "O O O O O Si Si O Si Si Si Si O O O O O O Si O O O Si O Si Si O Si Si O O O O O O Si O O O O Si O O O O Si Si Si O O O Si Si Si O O O O O O O Si O O O Si O O Si Si O O Hf O O O Hf Hf O O O O Hf O O Hf O O Hf O Hf O O O Hf O O O O O Hf Hf O O O O O O O Hf O O O O O O O Hf Hf Hf Hf O O O O O Hf O O Hf Hf O O Hf Hf O O Hf Hf O Hf Hf O O Gd O Gd O O O O O Zr Gd O O O O Zr Zr Gd O O O Zr O", "tags": "0001110111010010110000111011001110100011000101001010110000100111100011111221121121211121112222111222211222222112111211222111222222121121121112211111111111111111111111", "positions_angstrom": [[0.65, 7.372, 8.553], [7.923, 1.244, 8.782], [8.606, 9.774, 5.769], [0.468, 3.287, 13.84], [2.928, 9.19, 10.2], [7.398, 7.271, 9.867], [7.054, 9.508, 6.211], [6.457, 8.567, 10.123], [8.496, 2.75, 9.088], [5.292, 6.158, 11.597], [3.577, 5.791, 7.144], [1.343, 0.073, 16.131], [9.646, 9.429, 8.076], [1.666, 3.479, 5.217], [8.952, 7.674, 10.08], [0.365, 2.667, 7.315], [6.858, 3.328, 12.87], [2.205, 6.65, 10.847], [6.63, 6.561, 6.947], [2.725, 1.775, 6.838], [2.504, 6.864, 6.544], [7.392, 6.573, 8.391], [1.062, 2.828, 15.303], [1.854, 0.789, 11.399], [8.464, 0.404, 12.798], [6.426, 0.661, 8.519], [5.622, 0.5, 9.892], [8.105, 3.285, 11.917], [10.016, 9.482, 6.508], [9.395, 3.806, 5.444], [9.968, 2.665, 9.681], [6.81, 6.266, 11.019], [8.662, 0.978, 18.161], [0.58, 0.2, 6.325], [5.156, 10.007, 12.193], [1.262, 1.297, 7.328], [8.175, 3.65, 7.757], [7.003, 2.709, 5.518], [7.66, 3.383, 10.372], [4.482, 7.581, 11.61], [0.353, 3.848, 6.168], [1.536, 0.612, 8.757], [5.041, 6.431, 7.235], [4.321, 0.919, 14.59], [3.737, 4.37, 6.398], [2.943, 7.998, 11.305], [5.783, 1.675, 5.827], [3.136, 2.977, 5.833], [9.002, 1.884, 12.272], [4.432, 2.27, 5.1], [2.462, 9.479, 15.594], [7.929, 3.869, 6.17], [2.858, 5.279, 10.183], [1.71, 10.297, 10.159], [6.676, 9.743, 7.784], [6.801, 7.912, 6.042], [5.627, 1.62, 7.461], [6.175, 0.134, 5.385], [9.317, 4.422, 12.283], [0.434, 5.36, 6.785], [0.163, 8.031, 6.092], [10.135, 8.429, 9.263], [0.397, 9.33, 10.364], [7.61, 10.342, 11.565], [0.632, 5.947, 13.887], [0.928, 6.899, 6.998], [2.892, 5.455, 8.575], [7.207, 5.324, 6.06], [6.182, 9.922, 10.962], [10.081, 4.708, 13.7], [2.051, 4.05, 10.733], [0.273, 7.367, 16.048], [10.332, 2.256, 18.391], [1.596, -0.192, 21.671], [10.34, 7.913, 23.682], [6.885, 6.28, 20.049], [7.764, 4.987, 16.386], [3.343, 1.224, 22.155], [4.837, 8.377, 14.797], [10.456, 0.922, 19.984], [6.844, -0.145, 23.626], [4.849, 7.896, 18.445], [10.341, 6.473, 22.158], [7.102, 6.83, 15.808], [8.733, 8.771, 17.84], [8.545, 4.947, 19.586], [5.092, 7.588, 21.868], [1.129, 5.729, 17.807], [1.644, 9.825, 19.59], [10.438, 2.685, 16.443], [5.092, 9.061, 23.256], [8.603, 5.059, 21.672], [3.342, -0.145, 23.628], [8.589, 7.585, 21.87], [5.3, 4.964, 19.493], [3.277, 1.046, 20.012], [10.372, 6.24, 19.978], [6.838, 7.914, 23.684], [5.092, 2.339, 21.864], [6.844, 5.104, 23.627], [5.092, 3.81, 23.255], [1.468, 4.873, 19.581], [6.641, 1.656, 16.599], [10.345, 5.104, 23.632], [3.342, 5.106, 23.629], [3.343, 7.915, 23.682], [8.603, -0.192, 21.672], [1.595, 5.058, 21.672], [10.344, -0.147, 23.629], [10.457, 7.533, 18.114], [8.681, 6.185, 17.93], [8.593, 2.336, 21.869], [3.358, 5.518, 19.845], [10.377, 10.043, 15.792], [1.734, 8.489, 18.08], [1.592, 7.586, 21.871], [4.899, 3.085, 18.501], [5.357, 6.273, 15.019], [3.341, 6.475, 22.157], [6.84, 6.475, 22.158], [1.593, 9.06, 23.257], [6.906, 3.727, 19.924], [10.174, 3.708, 19.74], [3.584, 6.636, 16.066], [5.097, -0.188, 21.671], [10.344, 2.664, 23.679], [8.593, 9.059, 23.257], [6.841, 2.665, 23.681], [1.595, 2.336, 21.868], [1.595, 3.81, 23.256], [8.652, 9.995, 19.589], [3.345, 2.664, 23.681], [6.929, 8.894, 19.697], [4.98, 9.642, 19.684], [6.842, 1.226, 22.156], [10.345, 8.876, 19.766], [6.098, 5.573, 17.785], [8.596, 3.81, 23.256], [4.174, 8.742, 16.748], [4.182, -0.038, 17.894], [6.891, 2.252, 18.468], [10.344, 1.223, 22.155], [5.094, 5.06, 21.67], [1.829, 3.096, 18.627], [5.996, 2.295, 14.53], [2.133, 3.978, 15.691], [8.021, -0.135, 16.176], [8.373, 3.6, 17.894], [3.276, 8.932, 20.256], [2.352, 8.587, 12.76], [6.722, 0.892, 19.936], [6.239, 9.153, 16.828], [3.946, 9.795, 13.672], [0.435, 8.459, 14.022], [1.475, 0.641, 17.714], [1.742, 1.367, 15.197], [4.418, 5.163, 10.694], [6.074, 4.406, 15.475], [6.914, 7.578, 18.038], [3.362, 1.85, 18.252], [0.692, 2.607, 11.379], [5.313, 5.794, 13.176], [9.066, 4.75, 14.951], [7.564, 0.676, 14.141], [1.707, 5.941, 15.904], [9.583, 9.822, 13.179]]}, "run_times": ["melt and quench of 2 cells with the learned potential PET-MAD, 64 runs (166 atoms): 2,068 to 4,930 s each on 4 vCPUs (AMD EPYC, Intel Xeon).", "r²SCAN relaxation in VASP, 128 runs (166 atoms): 1,004 to 11,550 s each on 16 vCPUs (AMD EPYC, Intel Xeon).", "HSE06 single point in VASP, 4 runs (166 atoms): 1,607 to 2,056 s each on 16 vCPUs (AMD EPYC, Intel Xeon)."]}